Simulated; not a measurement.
{"material": "amorphous Al₀.₈Sc₀.₂O₁.₅ on GaN", "family": "amorphous insulators on GaN and silicon carbide", "design": {"channel": "GaN", "host": "Al", "guest": "Sc", "share": 0.2, "nitrogen": 0}, "what": "one cell of amorphous Al₀.₈Sc₀.₂O₁.₅", "formula": "Al40Sc10O75", "method": "Quenched from the melt with the learned potential PET-MAD, which also gave the vibrations, and relaxed with its cell in r²SCAN (our DFT code). The gap with vibrations is from one snapshot, so its difference from the gap at rest is noisy. A gap is at Γ. It passes over one filled level for every 20 anions, and up to as many empty ones that are spread over fewer than ten atoms. Our DFT code is version 0.2.0, and VASP is version 6.6.1, in our patched build r10. PET-MAD gives forces in two ways, as the gradient of its energy and by a quicker direct prediction, which needn't agree with it. This cell was quenched with the gradient, and the glasses in the method's own check against measurements with the direct forces. The optical permittivity is from r²SCAN in VASP.", "check_against_measurements": {"summary": "Barriers for holes were compared with 18 photoemission values from three groups, mostly of simple oxides on GaN. A change of insulator within one group's values was 0.63 eV off, against 1.03 eV for predicting no change, but among the metal oxides alone it was hardly better than predicting no change. Barriers for electrons failed the same check (1.6 eV off, no better than no change), and oxynitrides, the interface's own dipole and the other properties are unchecked.", "properties": {"barrier for holes": {"bar": "missed, with an error in a change of 0.63 eV, where 0.5 was allowed and predicting no change gives 1.03", "least_change_taken_as_resolved": "0.65 eV"}}, "failed": {"barrier for electrons": "an error in a change of 1.63 eV, against a bar of 0.50 and 1.60 for predicting no change"}}, "known_limit": "Against 12 measured cases on GaN and SiC, ten of this method's conduction edges were within about 0.8 eV, as often high as low. MgO's was about 3 eV too low, and that of an oxide of Al and Ti 1.5 eV too high. So a change in the barrier for electrons between insulators was no better than predicting none.", "caveats": ["By our own rule, a cell is partly crystallised if its cations' strongest Bragg peak is over half a perfect crystal's. Glassy ones have 0.15 to 0.4 of it, and some lie between.", "The hybrid's gaps of these glasses can miss those of real films by about 2 eV either way. Silica's is 9.9 eV against a measured 8.9 (Afanas'ev and Stesmans, 2000), and MgO's barriers on GaN are 2.3 eV for holes and 0.1 for electrons, against a measured 1.2 and 2.8 (Supardan and colleagues, 2019)."], "quench_ps": 13.8, "partly_crystallised": false, "density_g_cm3": 3.193, "optical_permittivity_zz": 3.017, "gap_ev": {"r2scan": 4.608, "hse06": 5.716, "dielectric_dependent_pbe0": 7.278, "dielectric_dependent_pbe0_with_vibrations": 6.893}, "cations": {"Al": {"anions_around": 4.525, "median_bond_angstrom": 1.802}, "Sc": {"anions_around": 6.0, "median_bond_angstrom": 2.109}}, "largest_force_left_ev_angstrom": 0.032, "structure_from_learned_potential": {"lattice_angstrom": [[11.208, 0.0, 0.0], [0.0, 11.208, 0.0], [0.0, 0.0, 11.208]], "sites_fractional": [["Sc", 0.4889, 0.4871, 0.9348], ["O", 0.8604, 0.0149, 0.7015], ["O", 0.2603, 0.919, 0.9197], ["O", 0.0742, 0.911, 0.3089], ["O", 0.6403, 0.9688, 0.8256], ["O", 0.1914, 0.2634, 0.4673], ["O", 0.8712, 0.7658, 0.5981], ["Al", 0.9076, 0.4777, 0.6336], ["O", 0.2984, 0.8083, 0.4855], ["O", 0.8917, 0.7955, 0.1632], ["O", 0.1159, 0.1392, 0.6784], ["O", 0.6689, 0.4831, 0.3627], ["O", 0.0634, 0.0337, 0.8726], ["O", 0.3276, 0.4906, 0.5701], ["Al", 0.4468, 0.8468, 0.5217], ["O", 0.0015, 0.4616, 0.2916], ["Al", 0.9065, 0.7715, 0.0043], ["Al", 0.1395, 0.164, 0.8344], ["Sc", 0.6609, 0.3632, 0.6969], ["Sc", 0.696, 0.2759, 0.9917], ["O", 0.5715, 0.3149, 0.8694], ["Al", 0.816, 0.7416, 0.4504], ["Al", 0.2478, 0.7901, 0.8033], ["Al", 0.1112, 0.9548, 0.0009], ["Al", 0.3043, 0.6549, 0.5443], ["Sc", 0.3752, 0.7859, 0.0133], ["Al", 0.497, 0.9658, 0.759], ["O", 0.8541, 0.3011, 0.2665], ["O", 0.2753, 0.1975, 0.9094], ["Al", 0.6347, 0.5043, 0.2021], ["Al", 0.7534, 0.6742, 0.666], ["Al", 0.3522, 0.0536, 0.9747], ["O", 0.7474, 0.8214, 0.3362], ["O", 0.4837, 0.9773, 0.6018], ["Sc", 0.5496, 0.1442, 0.5382], ["Sc", 0.0361, 0.9756, 0.7], ["Al", 0.8411, 0.4567, 0.332], ["O", 0.6933, 0.0132, 0.4897], ["O", 0.1283, 0.5161, 0.8567], ["O", 0.0636, 0.8014, 0.0062], ["Al", 0.421, 0.2431, 0.8249], ["O", 0.2587, 0.6594, 0.7002], ["Al", 0.1415, 0.5444, 0.7074], ["O", 0.3517, 0.3949, 0.8221], ["Sc", 0.6436, 0.8192, 0.9394], ["O", 0.8303, 0.9111, 0.9467], ["Al", 0.0126, 0.7732, 0.2594], ["O", 0.1101, 0.4188, 0.6096], ["O", 0.464, 0.2695, 0.6712], ["O", 0.4149, 0.8276, 0.7784], ["Al", 0.1842, 0.9127, 0.4355], ["Al", 0.4243, 0.4257, 0.6728], ["O", 0.2723, 0.0356, 0.4131], ["Al", 0.8101, 0.5388, 0.0254], ["Al", 0.0366, 0.7414, 0.6082], ["O", 0.9796, 0.0125, 0.0982], ["O", 0.6869, 0.1911, 0.6498], ["O", 0.1341, 0.6795, 0.2585], ["O", 0.8127, 0.1808, 0.8778], ["Al", 0.7348, 0.7556, 0.1837], ["O", 0.8857, 0.4571, 0.4833], ["O", 0.0696, 0.8908, 0.5411], ["Al", 0.5667, 0.3489, 0.3934], ["Al", 0.7859, 0.0284, 0.841], ["O", 0.0983, 0.8134, 0.7468], ["O", 0.7053, 0.1103, 0.0662], ["O", 0.9435, 0.6185, 0.975], ["O", 0.5576, 0.4324, 0.5475], ["Al", 0.9942, 0.034, 0.2532], ["Al", 0.2193, 0.4126, 0.4916], ["O", 0.7673, 0.5206, 0.6983], ["O", 0.3683, 0.7187, 0.1778], ["O", 0.6047, 0.6646, 0.2122], ["O", 0.9415, 0.6851, 0.3753], ["O", 0.4718, 0.9421, 0.029], ["Al", 0.4785, 0.7207, 0.2879], ["O", 0.6935, 0.6672, 0.5169], ["O", 0.4667, 0.167, 0.0677], ["Al", 0.3044, 0.1831, 0.3923], ["O", 0.253, 0.6939, 0.9301], ["Al", 0.5036, 0.6887, 0.7563], ["O", 0.5712, 0.048, 0.2733], ["O", 0.5043, 0.6812, 0.9327], ["Al", 0.0765, 0.5802, 0.3712], ["O", 0.4427, 0.2467, 0.4329], ["O", 0.4441, 0.6049, 0.3865], ["O", 0.5196, 0.5276, 0.7536], ["Sc", 0.0358, 0.2533, 0.572], ["O", 0.9017, 0.3312, 0.6971], ["Al", 0.0102, 0.3203, 0.2266], ["O", 0.471, 0.6981, 0.5907], ["O", 0.2142, 0.488, 0.3578], ["Al", 0.9126, 0.3026, 0.8523], ["O", 0.6812, 0.8956, 0.1216], ["O", 0.6714, 0.2365, 0.4169], ["Al", 0.7907, 0.0915, 0.5842], ["O", 0.0656, 0.1706, 0.2751], ["O", 0.0631, 0.2896, 0.8749], ["O", 0.9946, 0.6017, 0.6827], ["O", 0.1599, 0.532, 0.0758], ["O", 0.6383, 0.4681, 0.0428], ["O", 0.1359, 0.6448, 0.51], ["O", 0.5334, 0.372, 0.2361], ["O", 0.219, 0.049, 0.0861], ["Al", 0.5707, 0.5775, 0.4797], ["Al", 0.1063, 0.6336, 0.9675], ["O", 0.656, 0.7404, 0.7655], ["Al", 0.6453, 0.9425, 0.3571], ["Al", 0.8144, 0.9964, 0.1034], ["O", 0.8367, 0.0496, 0.2684], ["Al", 0.5666, 0.041, 0.1192], ["O", 0.8345, 0.3951, 0.9541], ["O", 0.7501, 0.6972, 0.0215], ["O", 0.434, 0.0842, 0.8328], ["Sc", 0.2663, 0.5656, 0.2032], ["O", 0.7983, 0.5304, 0.1884], ["O", 0.898, 0.1583, 0.4875], ["Sc", 0.2005, 0.3918, 0.9612], ["Al", 0.8025, 0.1806, 0.3556], ["Al", 0.1815, 0.1777, 0.1626], ["O", 0.3704, 0.4168, 0.066], ["O", 0.3062, 0.2323, 0.2396], ["Al", 0.424, 0.2939, 0.1528], ["O", 0.1081, 0.3029, 0.1047], ["O", 0.5191, 0.8419, 0.3825]]}, "structure_after_r2scan": {"lattice_angstrom": [[11.108, -0.256, -0.107], [-0.256, 11.013, -0.135], [-0.107, -0.135, 11.61]], "sites_fractional": [["Sc", 0.4848, 0.4915, 0.9404], ["O", 0.8575, 0.0189, 0.6948], ["O", 0.2631, 0.9259, 0.918], ["O", 0.0584, 0.8997, 0.3189], ["O", 0.6403, 0.9683, 0.8205], ["O", 0.2, 0.2624, 0.4732], ["O", 0.8652, 0.739, 0.5858], ["Al", 0.9044, 0.4726, 0.6332], ["O", 0.294, 0.8117, 0.4881], ["O", 0.8999, 0.7779, 0.1628], ["O", 0.1132, 0.1484, 0.6868], ["O", 0.7087, 0.4725, 0.3425], ["O", 0.0582, 0.0305, 0.8705], ["O", 0.3621, 0.5161, 0.5577], ["Al", 0.449, 0.8514, 0.5112], ["O", 0.0141, 0.4615, 0.2783], ["Al", 0.906, 0.7739, 0.0062], ["Al", 0.1329, 0.169, 0.839], ["Sc", 0.6074, 0.3648, 0.6767], ["Sc", 0.6845, 0.2746, 0.9733], ["O", 0.5559, 0.3221, 0.8625], ["Al", 0.794, 0.7114, 0.4438], ["Al", 0.2511, 0.7979, 0.8098], ["Al", 0.1138, 0.9595, 0.995], ["Al", 0.288, 0.6688, 0.562], ["Sc", 0.3727, 0.7885, 0.0235], ["Al", 0.4986, 0.9773, 0.7498], ["O", 0.8655, 0.2956, 0.2609], ["O", 0.2749, 0.1963, 0.9087], ["Al", 0.6434, 0.4976, 0.1962], ["Al", 0.7361, 0.6636, 0.6556], ["Al", 0.3596, 0.0599, 0.9698], ["O", 0.7543, 0.8055, 0.3307], ["O", 0.4879, 0.9815, 0.5963], ["Sc", 0.5589, 0.1235, 0.4907], ["Sc", 0.0375, 0.9801, 0.6953], ["Al", 0.8568, 0.4665, 0.2929], ["O", 0.7068, 0.0087, 0.4773], ["O", 0.1169, 0.5147, 0.8752], ["O", 0.0645, 0.8063, 0.0035], ["Al", 0.406, 0.2519, 0.8221], ["O", 0.2652, 0.6484, 0.715], ["Al", 0.1365, 0.542, 0.7338], ["O", 0.3347, 0.4101, 0.851], ["Sc", 0.6414, 0.8243, 0.9372], ["O", 0.828, 0.915, 0.945], ["Al", 0.9992, 0.7507, 0.2765], ["O", 0.1903, 0.4176, 0.6495], ["O", 0.4229, 0.3041, 0.6772], ["O", 0.4141, 0.8362, 0.7763], ["Al", 0.1755, 0.9073, 0.4367], ["Al", 0.3598, 0.4499, 0.7043], ["O", 0.2691, 0.0314, 0.4074], ["Al", 0.8051, 0.5398, 0.0105], ["Al", 0.0305, 0.7364, 0.614], ["O", 0.9776, 0.0126, 0.1006], ["O", 0.6682, 0.1944, 0.6284], ["O", 0.13, 0.6771, 0.299], ["O", 0.8067, 0.1806, 0.8694], ["Al", 0.7395, 0.749, 0.1747], ["O", 0.9763, 0.4399, 0.5003], ["O", 0.0641, 0.8888, 0.5438], ["Al", 0.5893, 0.356, 0.3861], ["Al", 0.7906, 0.025, 0.8331], ["O", 0.1071, 0.8156, 0.74], ["O", 0.7049, 0.1185, 0.0682], ["O", 0.9407, 0.6215, 0.9705], ["O", 0.5708, 0.4324, 0.5214], ["Al", 0.9914, 0.0209, 0.2528], ["Al", 0.2522, 0.4101, 0.5013], ["O", 0.7579, 0.5064, 0.6738], ["O", 0.3698, 0.7257, 0.1829], ["O", 0.6071, 0.6565, 0.2027], ["O", 0.916, 0.6429, 0.3714], ["O", 0.4782, 0.9473, 0.0267], ["Al", 0.489, 0.7166, 0.2833], ["O", 0.6638, 0.6599, 0.5153], ["O", 0.4682, 0.1715, 0.0711], ["Al", 0.3053, 0.1823, 0.3913], ["O", 0.2506, 0.7003, 0.9294], ["Al", 0.4957, 0.6966, 0.757], ["O", 0.5755, 0.0417, 0.2742], ["O", 0.4999, 0.6898, 0.9323], ["Al", 0.0682, 0.5535, 0.4031], ["O", 0.4503, 0.2439, 0.4285], ["O", 0.4426, 0.599, 0.3684], ["O", 0.4987, 0.5342, 0.7496], ["Sc", 0.0448, 0.2675, 0.5723], ["O", 0.9288, 0.334, 0.7], ["Al", 0.0213, 0.3115, 0.231], ["O", 0.4605, 0.7127, 0.5918], ["O", 0.2127, 0.4834, 0.3796], ["Al", 0.9111, 0.3065, 0.8486], ["O", 0.6898, 0.8936, 0.1242], ["O", 0.6807, 0.233, 0.402], ["Al", 0.7886, 0.1003, 0.5827], ["O", 0.0716, 0.1614, 0.276], ["O", 0.0562, 0.2862, 0.8954], ["O", 0.9963, 0.5939, 0.693], ["O", 0.1658, 0.5522, 0.0886], ["O", 0.6346, 0.4583, 0.0407], ["O", 0.1287, 0.6468, 0.5263], ["O", 0.5375, 0.3753, 0.2396], ["O", 0.2236, 0.0491, 0.0834], ["Al", 0.5149, 0.5794, 0.5028], ["Al", 0.1046, 0.6402, 0.9767], ["O", 0.6554, 0.7336, 0.7633], ["Al", 0.6658, 0.9371, 0.343], ["Al", 0.8127, 0.0069, 0.0973], ["O", 0.8345, 0.0438, 0.2699], ["Al", 0.5661, 0.05, 0.1245], ["O", 0.8226, 0.3999, 0.9342], ["O", 0.7462, 0.6982, 0.0135], ["O", 0.4381, 0.0935, 0.8291], ["Sc", 0.2571, 0.5787, 0.2333], ["O", 0.8066, 0.5324, 0.1635], ["O", 0.9015, 0.1678, 0.4914], ["Sc", 0.1972, 0.4004, 0.9817], ["Al", 0.8152, 0.1815, 0.3556], ["Al", 0.1858, 0.1715, 0.1667], ["O", 0.373, 0.4179, 0.0717], ["O", 0.3116, 0.231, 0.244], ["Al", 0.4246, 0.2991, 0.156], ["O", 0.1189, 0.3006, 0.1156], ["O", 0.5273, 0.8409, 0.3807]]}, "run_times": ["r²SCAN and HSE06 on the channel's crystal in our DFT code (4 atoms): 11 s on 16 vCPUs (Intel Xeon).", "melt and quench of the insulator on the channel with PET-MAD, 10 runs (302 atoms): 1,037 to 1,952 s each on 16 vCPUs (AMD EPYC, Intel Xeon).", "r²SCAN relaxation of the stack in our DFT code, 10 runs (392 atoms): 285 to 1,495 s each on 16 vCPUs (AMD EPYC, Intel Xeon).", "melt, quench and vibrations of the glass with PET-MAD, on its energy's gradient, 6 runs (125 atoms): 2,497 to 2,616 s each on 4 vCPUs (Intel Xeon).", "r²SCAN relaxation of the glass in our DFT code, 6 runs (125 atoms): 159 to 371 s each on 16 vCPUs (Intel Xeon).", "levels of the glass in our DFT code, once with HSE06 and twice with dielectric-dependent PBE0, 6 runs (125 atoms): 276 to 1,041 s each on 16 vCPUs (Intel Xeon)."]}